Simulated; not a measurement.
{"material": "La2Rh2Cd", "space_group": "P4/mbm (127)", "method": "Plane-wave PAW DFT in our DFT code, on a perfect, fully ordered crystal, which may really be disordered, or stable only at another pressure or temperature. The main method, r²SCAN, relaxed it at 0 K within its space group, and searched its primitive cell for a lower electronic or magnetic state. Its Fermi surface is in r²SCAN, PBEsol, LAK (the meta-GGA of Lebeda, Aschebrock and Kümmel), HSE06 and r²SCAN with spin–orbit coupling, all from that structure and any moments, with no further search. Spin–orbit coupling is left out unless it's named. The interpolated bands were cut into sheets at a row of energies, for a thermal mean at 295 K, and Chambers's formula was summed over the electrons' semiclassical orbits on them, without magnetic breakdown. Except in any section on phonons, the scattering isn't calculated. Every state is assumed to have either the same mean free path λ or the same relaxation time, whose size then cancels from the weak-field Hall coefficient. In PBEsol and r²SCAN with spin–orbit coupling the sheets are the program's coarser ones, since the run with the usual ones failed. The Hall tensors for assumed scattering in PBEsol and r²SCAN with spin–orbit coupling, at 295 K, and any bands' parts of them, come instead from further runs, in which our own code summed the weak-field limit of Chambers's formula over the sheets' triangles, with no orbits. Those sheets were cut at the usual accuracy, though in PBEsol without the program's optional refinement.", "definitions": "The Hall tensor R is that of E = (R B) × J, and is negative for electrons. Its mean is a third of its trace. The Hall density is 1/|eR|, from that mean, and counts the carriers only for a single round pocket. ρλ is the resistivity times an equal path, and its mean is that of the mean conductivity. The Hall mobility is the size of the mean R over the mean resistivity, so in an anisotropic metal it mixes directions. It's left out where the anisotropy is extreme, or puts it above the mobility for every choice of axes. The ballistic conductance is per area of the named plane. x lies along a, y in the plane of a and b, and z at right angles to both.", "tests": "Our tests, as shares of a Hall tensor's largest component (or of 0.5e-10 m³/C, if that is more), for assumed scattering: in the main method, finer meshes and sheets moved about 4,000 metals' tensors at 0 K by a median 0.3%, about one in 100 by over 10%, and the worst by 56%. Our own sum over the triangles stands in for the orbits where the usual sheets failed, where ρλ differs over tenfold between directions, or where the tensors at 0 and 295 K lie very far apart. In PBEsol, VASP with BoltzTraP2 repeated 131 cells of up to 8 atoms within a median 2.5% for equal paths and 5% for equal times, though a tenth were over about 20% off, and the worst 73%. The finer settings moved the mean transverse magnetoresistance at 100 T nm by a median 0.3% of itself and up to 20%, where it's over 0.001%. HSE06's k-mesh is twice as coarse as the others', and neither it nor the phonons' meshes were tested.", "lab_check": "Our Hall coefficients missed their lab check, which was fixed beforehand for equal paths. In 15 nonmagnetic compounds at room temperature, two of them silicides and none an aluminide, the main method's differed from the measured ones by a median 59%, with one sign wrong, and 5 of 14 elements' signs were wrong too. For equal times the compounds' differed by 57%, with no sign wrong. With the phonons' own scattering they differed by 39%, with no sign wrong, in the 14 that gave a value. Most of the measurements are of films or were read off figures, and three doubtful ones were left out. Other studies of three of our worst misses, which we looked for only afterwards, differ from those used by up to tenfold and lie nearer to ours, so these figures may overstate our errors up to twofold.", "doubts": ["Some of these results are doubtful; see the notes after them."], "with_the_phonons'_scattering": "Its phonons weren't calculated, so its stability is unchecked too.", "Hall_coefficient_at_295_K_for_assumed_scattering_1e-10_m3_C": {"r²SCAN": {"equal_mean_free_paths": {"field along a": -2.85, "field along c": -6.17, "mean": -3.96}, "equal_relaxation_times": {"field along a": -4.82, "field along c": -11.4, "mean": -7.03}}, "PBEsol": {"equal_mean_free_paths": {"field along a": -2.94, "field along c": -5.65, "mean": -3.84}, "equal_relaxation_times": {"field along a": -5.97, "field along c": -12.1, "mean": -8.01}}, "LAK": {"equal_mean_free_paths": {"field along a": -3.31, "field along c": -5.56, "mean": -4.06}, "equal_relaxation_times": {"field along a": -5.16, "field along c": -10.2, "mean": -6.83}}, "HSE06": {"equal_mean_free_paths": {"field along a": -1.91, "field along c": -6.38, "mean": -3.4}, "equal_relaxation_times": {"field along a": -2.89, "field along c": -11.4, "mean": -5.74}}, "r²SCAN with spin–orbit coupling": {"equal_mean_free_paths": {"field along a": -2.46, "field along c": -4.82, "mean": -3.25}, "equal_relaxation_times": {"field along a": -5.09, "field along c": -8.99, "mean": -6.39}}}, "its_mean_for_equal_paths": {"sign": "All 5 methods with a value have it negative, though they share that assumption.", "range_across_methods_1e-10_m3_C": 0.81, "as_percent_of_their_mean_size": 22.0}, "from_that_mean": {"r²SCAN": {"sign": "as of electrons", "Hall_density_1e22_per_cm3": 1.58, "Hall_density_per_atom": 0.368, "Hall_mobility_for_each_nm_of_path_cm2_V_s": 1.66}, "PBEsol": {"sign": "as of electrons", "Hall_density_1e22_per_cm3": 1.62, "Hall_density_per_atom": 0.379, "Hall_mobility_for_each_nm_of_path_cm2_V_s": 1.62}, "LAK": {"sign": "as of electrons", "Hall_density_1e22_per_cm3": 1.54, "Hall_density_per_atom": 0.358, "Hall_mobility_for_each_nm_of_path_cm2_V_s": 1.72}, "HSE06": {"sign": "as of electrons", "Hall_density_1e22_per_cm3": 1.84, "Hall_density_per_atom": 0.428, "Hall_mobility_for_each_nm_of_path_cm2_V_s": 1.53}, "r²SCAN with spin–orbit coupling": {"sign": "as of electrons", "Hall_density_1e22_per_cm3": 1.92, "Hall_density_per_atom": 0.448, "Hall_mobility_for_each_nm_of_path_cm2_V_s": 1.33}}, "by_band_in_r²SCAN_for_equal_paths": {"about": "The bands near the Fermi level, upwards in energy, but for those with next to no part. Two that a screw axis sticks together on a face of the zone count as one.", "bands": [{"percent_of_the_conductivity": 42.8, "part_of_the_mean_Hall_coefficient_1e-10_m3_C": 3.08}, {"percent_of_the_conductivity": 56.5, "part_of_the_mean_Hall_coefficient_1e-10_m3_C": -6.55}, {"percent_of_the_conductivity": 0.7, "part_of_the_mean_Hall_coefficient_1e-10_m3_C": -0.482}]}, "magnetoresistance": {"about": "The rise of the resistivity in a field, in % and to no finer than 0.001, for equal paths. It depends only on the field times the path. A mean is over fields and currents along x, y and z. These values have no lab check.", "transverse_mean": {"r²SCAN": {"100 T nm": 2.4, "1000 T nm": 50.0}, "PBEsol": {"100 T nm": 2.5, "1000 T nm": 50.0}, "LAK": {"100 T nm": 2.3, "1000 T nm": 47.0}, "HSE06": {"100 T nm": 2.3, "1000 T nm": 45.0}, "r²SCAN with spin–orbit coupling": {"100 T nm": 2.5, "1000 T nm": 63.0}}, "longitudinal_mean": {"r²SCAN": {"100 T nm": 0.98, "1000 T nm": 21.0}, "PBEsol": {"100 T nm": 0.98, "1000 T nm": 19.0}, "LAK": {"100 T nm": 1.1, "1000 T nm": 25.0}, "HSE06": {"100 T nm": 0.97, "1000 T nm": 20.0}, "r²SCAN with spin–orbit coupling": {"100 T nm": 0.79, "1000 T nm": 18.0}}, "in_r²SCAN_at_100_T_nm": {"field along x": {"current along x": 1.2, "current along y": 2.9, "current along z": 1.9}, "field along y": {"current along x": 2.9, "current along y": 1.2, "current along z": 1.9}, "field along z": {"current along x": 2.3, "current along y": 2.3, "current along z": 0.54}}}, "Fermi_surface": {"r²SCAN": {"rho_lambda_1e-16_ohm_m2": {"along a": 28.0, "along c": 18.3, "mean": 23.8}, "mean_speed_1e5_m_s": 3.48, "ballistic_conductance_1e15_S_m2": {"(001)": 0.371, "(100)": 0.289, "(110)": 0.274, "(101)": 0.355, "(111)": 0.344}}, "PBEsol": {"rho_lambda_1e-16_ohm_m2": {"along a": 28.4, "along c": 17.8, "mean": 23.7}, "mean_speed_1e5_m_s": 3.26, "ballistic_conductance_1e15_S_m2": {"(001)": 0.376, "(100)": 0.285, "(110)": 0.271, "(101)": 0.36, "(111)": 0.349}}, "LAK": {"rho_lambda_1e-16_ohm_m2": {"along a": 29.1, "along c": 17.2, "mean": 23.7}, "mean_speed_1e5_m_s": 3.39, "ballistic_conductance_1e15_S_m2": {"(001)": 0.386, "(100)": 0.282, "(110)": 0.266, "(101)": 0.367, "(111)": 0.353}}, "HSE06": {"rho_lambda_1e-16_ohm_m2": {"along a": 27.0, "along c": 16.3, "mean": 22.2}, "mean_speed_1e5_m_s": 4.37, "ballistic_conductance_1e15_S_m2": {"(001)": 0.407, "(100)": 0.302, "(110)": 0.283, "(101)": 0.389, "(111)": 0.376}}, "r²SCAN with spin–orbit coupling": {"rho_lambda_1e-16_ohm_m2": {"along a": 28.8, "along c": 18.7, "mean": 24.4}, "mean_speed_1e5_m_s": 3.34, "ballistic_conductance_1e15_S_m2": {"(001)": 0.361, "(100)": 0.279, "(110)": 0.267, "(101)": 0.347, "(111)": 0.337}}}, "at_0_K": {"Hall_coefficient_1e-10_m3_C": {"r²SCAN": {"equal_mean_free_paths": {"field along a": -2.56, "field along c": -5.18, "mean": -3.44}, "equal_relaxation_times": {"field along a": -3.98, "field along c": -10.9, "mean": -6.28}}}, "largest_change_of_a_component_with_finer_meshes_and_sheets_in_r²SCAN": {"equal_mean_free_paths": {"1e-10_m3_C": 0.024, "percent_of_the_largest_component": 0.5}, "equal_relaxation_times": {"1e-10_m3_C": 0.036, "percent_of_the_largest_component": 0.3}}}, "copper_calculated_likewise": {"Hall_coefficient_at_295_K_1e-10_m3_C": {"with_the_phonons'_scattering": {"r²SCAN": -0.399, "PBEsol": -0.389, "RPBE": -0.477}, "equal_mean_free_paths": {"r²SCAN": -0.357, "PBEsol": -0.358, "LAK": -0.35, "HSE06": -0.375}, "equal_relaxation_times": {"r²SCAN": -0.452, "PBEsol": -0.453, "LAK": -0.444, "HSE06": -0.472}}, "transverse_magnetoresistance_at_100_T_nm_percent": {"r²SCAN": 0.027, "PBEsol": 0.027, "LAK": 0.027, "HSE06": 0.028}}, "structure_in_r²SCAN": {"conventional_cell": {"lengths_A": [7.7301, 7.7301, 3.9027], "angles_deg": [90.0, 90.0, 90.0]}, "primitive_vectors_A": [[7.7301, 0.0, 0.0], [0.0, 7.7301, 0.0], [0.0, 0.0, 3.9027]], "fractional_sites": [["La", 0.1669, 0.6669, 0.0], ["La", 0.8331, 0.3331, 0.0], ["La", 0.3331, 0.1669, 0.0], ["La", 0.6669, 0.8331, 0.0], ["Rh", 0.3613, 0.8613, 0.5], ["Rh", 0.6387, 0.1387, 0.5], ["Rh", 0.1387, 0.3613, 0.5], ["Rh", 0.8613, 0.6387, 0.5], ["Cd", 0.0, 0.0, 0.5], ["Cd", 0.5, 0.5, 0.5]]}, "notes_on_the_results": {"doubts": ["In HSE06 the program warned of a possible lower state, with a gap or unpaired spins, though true metals can get that warning too. None was searched for."]}, "run_times": ["r²SCAN relaxation of the crystal, with a search for lower electronic states, in our DFT code (10 atoms): 163 s on 32 vCPUs (AMD EPYC 9755).", "r²SCAN Fermi sheets at 295 K, with their orbits in a magnetic field, in our DFT code (10 atoms): 312 s on 16 vCPUs (Intel Xeon).", "r²SCAN Fermi sheets at 0 K, with their orbits in a magnetic field, in our DFT code, 2 runs (10 atoms): 32 to 69 s each on 16 vCPUs (Intel Xeon).", "PBEsol Fermi sheets at 295 K, with their orbits in a magnetic field, in our DFT code, in which at least one calculation stopped for want of memory: 209 s on 16 vCPUs (Intel Xeon).", "PBEsol Fermi sheets at 295 K, with their orbits in a magnetic field, in our DFT code (10 atoms): 30 s on 16 vCPUs (AMD EPYC).", "LAK Fermi sheets at 295 K, with their orbits in a magnetic field, in our DFT code (10 atoms): 191 s on 16 vCPUs (Intel Xeon).", "HSE06 Fermi sheets at 295 K, with their orbits in a magnetic field, in our DFT code (10 atoms): 243 s on 16 vCPUs (Intel Xeon).", "r²SCAN with spin–orbit coupling Fermi sheets at 295 K, with their orbits in a magnetic field, in our DFT code, in which at least one calculation stopped for want of memory: 148 s on 16 vCPUs (AMD EPYC).", "r²SCAN with spin–orbit coupling Fermi sheets at 295 K, with their orbits in a magnetic field, in our DFT code (10 atoms): 98 s on 16 vCPUs (Intel Xeon).", "PBEsol Fermi sheets at 295 K, for the sum over their triangles, in our DFT code (10 atoms): 31 s on 16 vCPUs (AMD EPYC).", "r²SCAN with spin–orbit coupling Fermi sheets at 295 K, for the sum over their triangles, in our DFT code, 2 runs (10 atoms): 88 to 532 s each on 16 vCPUs (AMD EPYC)."]}